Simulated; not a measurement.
{"formula": "HgCdSe2", "space_group": "P-4m2", "property": "infrared spectrum", "method": {"name": "r²SCAN+rVV10, from the harmonic vibrations at Γ and the Born charges, with the response to a field in r²SCAN", "program": "dft", "known_error": "In our tests of r²SCAN on 200 measured infrared and Raman lines of 41 crystals, half of the frequencies were within 1.6% and nine in ten within 7%, soft ones worst, but no intensity was compared with a measurement."}, "notes": ["By symmetry, the optical modes are A1, seen in Raman spectra alone; and 2B2 + 3E, seen in both Raman and infrared spectra.", "Only a few kinds of bond are examined in naming a mode's motion, so it may also stretch others.", "The lines are at their harmonic, transverse frequencies. Stability away from Γ wasn't calculated. Intensities are areas, averaged over directions and for a mole of the formula as it's written. A relative one has the largest as 100, and is null where symmetry forbids the line. Brackets give the direction of the field that is absorbed. Only the main shares of the kinetic energy are given.", "The remaining notes are on the crystal's structure and ground state.", "With spin–orbit coupling a gap in r²SCAN+rVV10 is usually too narrow, so it needn't be nearer the real one than the gap without."], "caution": "Some of these results are doubtful; see the notes after them.", "values": {"infrared_active_lines": 5, "strongest_line_cm-1": null}, "structure": {"cell": {"a": 4.336, "c": 6.105}, "sites": [["Hg", "1a", 0, 0, 0], ["Cd", "1c", 0.5, 0.5, 0.5], ["Se", "2g", 0, 0.5, 0.2529]], "relaxed_in": "r²SCAN+rVV10", "starting_structure": "a calculated one from the Materials Project"}, "ground_state": {"method": "r²SCAN+rVV10", "program": "dft", "energy_above_hull_meV_per_atom": 17, "magnetic_order": "none"}, "notes_on_the_results": {"notes": ["In r²SCAN+rVV10 the least direct gap is only 0.14 eV, under our limit of 0.3 eV, below which the response to a field may not be converged. So the spectrum's numbers are only as calculated, and none but the number of lines counts as a value.", "The Born charges, as means over directions and each element's atoms, are 2.93 for Hg, 2.34 for Cd and −2.63 for Se.", "The highest longitudinal wave lies at 191 cm⁻¹.", "Spin–orbit coupling closes the gap in r²SCAN+rVV10, so these values, which leave it out, may be far off.", "The remaining notes are on the crystal's structure and ground state.", "In r²SCAN+rVV10, a gap as narrow as this crystal's is often half the real one, or less."]}, "run_times": {"this_property": ["r²SCAN+rVV10 finite-difference Γ-point phonons with their ground state, 2 runs (4 atoms): 52 s (360 k-points) and 1.9 min (1,280 k-points) on 16 vCPUs (Intel Xeon).", "r²SCAN DFPT permittivity and Born charges with their ground state (4 atoms, 360 k-points, 4,212-point k-mesh for the density and further k-points of its own for the field's response): 43 s on 4 vCPUs (AMD EPYC 9R45).", "Together these used 48 vCPU-minutes."]}}